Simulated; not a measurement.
{"formula": "ScFe5", "space_group": "F-43m", "property": "plasma frequency and Fermi velocity", "method": {"name": "r²SCAN", "program": "The DFT code and BoltzTraP2 26.3.1", "known_error": "In our tests on 28 metals, its plasma frequencies missed the measured ones by 13% in the median and were mostly too high, most of all in the magnets Fe and FeSn, at 1.7 and 2.6 times the measured."}, "notes": ["BoltzTraP2 interpolated the bands from 220 irreducible k-points. The sums over the Fermi surface are at 300 K, without spin–orbit coupling. The plasma frequency is Drude's, unscreened. All electrons are taken to have one mean free path λ, which isn't calculated. Correlations that make electrons heavier are left out.", "These are the figures of the magnetic order that is given, and can change much with that order.", "The remaining notes are on the crystal's structure and ground state.", "r²SCAN puts the magnetic metals Cr, Fe and Co too low in energy beside many of their compounds, so one that has been made can seem unstable, most of all where that element is among its competing phases.", "r²SCAN can give a metal moments that are too large, or that the real one lacks, and can choose the wrong order."], "caution": "The crystal's structure or ground state is in some doubt; see the notes after the results.", "structure": {"cell": {"a": 6.834}, "sites": [["Sc", "4a", 0, 0, 0], ["Fe", "4c", 0.25, 0.25, 0.25], ["Fe", "16e", 0.6248, 0.6248, 0.6248]], "relaxed_in": "r²SCAN", "starting_structure": "a calculated one from the Alexandria database"}, "values": {"plasma_frequency_eV": 3.63, "rms_fermi_velocity_1e5_m_per_s": 3.47, "resistivity_times_mean_free_path_1e-16_ohm_m2": 14.4, "spin_polarisation_of_current_percent": 41}, "ground_state": {"method": "r²SCAN", "program": "dft", "energy_above_hull_meV_per_atom": 42, "magnetic_order": "ferrimagnetic"}, "notes_on_the_results": {"notes": ["The mean plasma frequency is 3.05 eV for the majority spin and 1.98 eV for the minority spin, which add in squares. In these sums the two spins have 0.37 and 0.19 states per eV and atom, with root-mean-square velocities of 3.59 and 3.23 × 10⁵ m/s. With one relaxation time, the current's spin polarisation is 41%, in favour of the majority spin.", "The remaining notes are on the crystal's structure and ground state.", "Learned potentials relaxed some other structures of this formula and put them higher, and DFT didn't calculate them, so one may still be lower."]}, "run_times": {"this_property": ["r²SCAN single point with band energies, 2 runs (6 atoms, 10×10×10 k-mesh, spin-polarised): 19 s (bands at 45 k-points) and 23 s (bands at 104 k-points) on 4 vCPUs (AMD EPYC).", "r²SCAN single point with band energies, 3 runs (6 atoms, 10×10×10 k-mesh, spin-polarised): from 12 s (bands at 220 k-points) to 18 s (bands at 320 k-points) on 16 vCPUs (AMD EPYC), summing to 46 s.", "BoltzTraP2, band interpolation and Boltzmann transport, 3 runs (6 atoms): from 11 s (13 bands, 45 irreducible k-points) to 14 s (14 bands, 104 irreducible k-points) on 4 vCPUs (AMD EPYC), summing to 36 s.", "Together these used 17 vCPU-minutes."]}}